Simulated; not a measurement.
{"material": "amorphous Ta₉₅Si₅ oxide", "nominal_atomic_percent": {"O": 71.22, "Si": 1.44, "Ta": 27.34}, "how_its_cells_were_made": "The learned potential PET-MAD-S 1.6 cooled 6 melts of about 100 atoms (starting temperature 4300 to 4500 K) at 94 to 99 K/ps, with its pressure corrected to DFT's, to 45% of their starting temperature, and then to 300 K in a few ps. VASP, in r²SCAN+rVV10 without spin, then relaxed each glass's atoms and volume at 0 K. Springs kept the hot anions from pairing. So fast a quench leaves more disorder than a real glass has, and the composition may really crystallise or unmix.", "cell": "Number 5 of 6. One cell's values scatter about the glass's.", "atoms_in_the_cell": {"O": 72, "Si": 1, "Ta": 28}, "structure": {"method": "A learned potential's quench, last relaxed in r²SCAN+rVV10 by our DFT code.", "cubic_cell_side_angstrom": 11.289, "positions_angstrom": {"O": [[10.03, 4.43, 9.81], [4.24, 7.1, 2.65], [7.67, 10.96, 4.95], [11.13, 5.1, 7.53], [4.7, 3.41, 7.31], [9.07, 9.95, 11.05], [7.59, 6.14, 10.18], [2.56, 8.43, 1.81], [8.61, 1.66, 3.83], [2.52, 10.64, 4.43], [7.47, 6.31, 7.46], [4.39, 2.22, 1.36], [9.73, 6.97, 8.83], [2.44, 3.88, 8.29], [5.51, 1.47, 9.48], [0.64, 6.13, 4.65], [3.88, 9.74, 6.53], [4.82, 0.8, 5.34], [5.99, 1.11, 2.88], [10.58, 3.86, 4.41], [1.64, 3.82, 5.89], [5.56, 5.42, 8.69], [6.92, 2.76, 5.52], [1.65, 8.37, 4.39], [9.62, 7.03, 5.73], [0.96, 4.79, 2.16], [1.15, 4.48, 10.64], [2.47, 0.45, 2.19], [1.41, 2.51, 3.53], [2.42, 1.66, 9.97], [6.79, 8.56, 10.45], [6.81, 3.17, 0.24], [7.6, 7.84, 1.67], [1.76, 6.97, 0.06], [1.5, 10.87, 7.37], [3.66, 1.05, 7.75], [9.74, 9.31, 4.33], [1.07, 10.17, 0.43], [8.82, 5.36, 1.03], [6.75, 6.65, 3.88], [4.22, 7.86, 10.68], [3.17, 4.83, 1.0], [10.96, 0.28, 2.65], [8.37, 10.46, 2.21], [10.43, 7.42, 0.13], [5.42, 4.6, 2.63], [4.23, 7.66, 5.03], [5.33, 5.23, 5.8], [4.5, 10.06, 2.91], [11.25, 0.82, 10.67], [3.26, 4.89, 4.41], [1.55, 2.52, 0.94], [0.06, 8.43, 2.53], [8.49, 0.97, 9.8], [0.09, 8.55, 6.38], [8.13, 4.47, 3.56], [10.95, 0.16, 5.05], [6.08, 10.7, 0.78], [7.33, 3.37, 8.52], [3.58, 11.23, 0.09], [10.29, 11.07, 7.89], [0.22, 2.28, 8.29], [1.68, 1.33, 5.73], [9.78, 2.13, 6.27], [11.15, 9.4, 9.58], [8.5, 4.43, 6.46], [5.23, 7.87, 8.2], [9.79, 6.74, 3.29], [5.3, 5.89, 0.25], [2.33, 8.35, 8.18], [3.02, 6.18, 6.99], [4.42, 3.66, 10.33]], "Si": [[1.65, 4.13, 0.85]], "Ta": [[9.32, 11.0, 3.69], [3.75, 2.52, 8.99], [7.1, 2.21, 9.91], [3.31, 4.48, 6.38], [9.4, 6.04, 10.59], [0.66, 8.4, 0.83], [0.49, 4.0, 8.88], [10.04, 11.04, 9.85], [6.54, 4.65, 7.27], [7.51, 9.44, 0.71], [1.2, 0.7, 3.73], [6.55, 1.11, 4.63], [8.25, 6.18, 2.63], [3.22, 0.18, 6.19], [1.82, 0.72, 0.29], [11.01, 7.85, 4.47], [3.49, 6.89, 0.78], [3.84, 7.94, 7.05], [8.83, 3.29, 4.84], [11.18, 1.08, 6.75], [3.27, 8.76, 3.63], [4.61, 0.23, 1.68], [5.06, 5.9, 3.96], [9.39, 6.07, 7.21], [5.09, 3.85, 0.84], [0.73, 9.28, 7.9], [1.07, 4.41, 4.09], [5.86, 6.95, 9.92]]}}, "density": {"method": "The volume that VASP's r²SCAN+rVV10 gave after the learned potential's quench.", "known_error": "It was 4% from the measured density (root mean square) in 45 oxide glasses and dense films.", "g_per_cm3": 7.21}, "thermal_conductivity": {"method": "Calculated by the harmonic theory of Allen and Feldman, in r²SCAN+rVV10 without spin, by our plane-wave PAW DFT code. That relaxed the cell's atoms again at its volume, to 0.003 eV/Å, and found its force constants by perturbation theory, at 500 eV and Γ. They were interpolated to 4×4×4 wavevectors, with the long-ranged forces of the Born charges. A mode's diffusivity sums its couplings to the others by the heat flux, and we gave that sum's delta function a Gaussian's standard deviation of 1.1 meV, which is four spacings of the lower half of the modes. The modes have Bose–Einstein statistics, and the structure is frozen at every temperature. Anharmonicity, the long free paths of sound waves, any electrons' heat and a film's interfaces are left out.", "known_error": "It usually reads low, and it failed its check on films. For about 55 bulk oxide glasses at room temperature, it gave a median 0.8 of the measured value, and 0.65 to 1.1 for eight in ten. About a quarter of those were measured as diffusivities, which we multiplied by our own heat capacities. For 19 oxide and nitride films the median was 0.8 too, but that range was 0.5 to 1.6, and it predicted the changes between one laboratory's films no better than assuming none. In–Zn and In–Ga–Zn oxides read 0.45 to 0.75, and no oxide of Hf or Zr could be checked. Other temperatures are nearly unchecked, and the cold values can be much lower still, as Si₃N₄'s was at 100 K.", "at_300_k_w_per_m_k": 0.703, "along_x_y_and_z_at_300_k_w_per_m_k": [0.693, 0.697, 0.719], "by_temperature_w_per_m_k": {"100 K": 0.381, "150 K": 0.504, "200 K": 0.591, "250 K": 0.655, "300 K": 0.703, "400 K": 0.768, "500 K": 0.806, "600 K": 0.831}}, "dielectric_response": {"method": "Perturbation theory in r²SCAN+rVV10 by our DFT code, on a shifted 2×2×2 mesh, with the ions' part from the harmonic modes at Γ. One soft mode can dominate that part in a cell.", "known_error": "These weren't themselves checked against measurements. In 356 oxide cells both constants were a median 2% above those of a method in VASP, whose static constant erred by about 25% against measured oxides. That one was 1.6 to 1.8 times too high for five of nine films with much La or Zr, and only 0.4 to 0.6 of the four highest measured constants, those of Nb₂O₅, SrTa₂O₆, LaLuO₃ and a bismuth borate.", "electronic_dielectric_constant": 4.2, "static_dielectric_constant": 19.2, "mean_born_charges_e": {"O": -2.5, "Si": 4.14, "Ta": 6.27}}, "run_times": ["r²SCAN+rVV10 relaxation, perturbation theory with a field and Allen–Feldman sums in our DFT code (101 atoms): 750 s on 16 vCPUs (AMD EPYC)."]}